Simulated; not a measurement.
{"formula": "ThAs2", "space_group": "Pnma", "property": "Seebeck coefficient against doping and temperature", "of": {"carriers": "holes"}, "method": {"name": "Boltzmann equation at a constant relaxation time, on r²SCAN's bands with spin–orbit coupling", "program": "The DFT code and BoltzTraP2 26.3.1", "known_error": "In our tests on six undoped semimetals at 300 K, it had the wrong sign in four, and missed the measured coefficients by 9 to 177 μV/K. In later tests with the DFT code on ScAs and WSi₂, whose bands overlap by over 1 eV, it had the right signs, and missed their small coefficients by up to 7 μV/K. Our only test on a doped crystal whose bands overlap by over 0.1 eV in r²SCAN was Cu₃SbSe₄, which is really a semiconductor, and there it missed measured coefficients by up to 340 μV/K. Our checks add no k-points between the lines that a note describes, so a value can occasionally be off by several times what they show, above all where many bands cross near an edge, as in a supercell."}, "notes": ["Each mass is that of one parabolic band with as many holes and the same conductivity or Seebeck coefficient. Those are of the holes alone, and count the undoped crystal's own among them.", "The values without an axis are for grains of all orientations side by side.", "While one sign of carrier conducts, the coefficient depends on how the relaxation time changes with energy, and not on its length. The second set of values has scattering in proportion to the density of states, which in doped crystals missed measurements by more, nearly always falling short, and sometimes had the wrong sign. Among undoped semimetals it had the measured sign in CoSi, NbP, NbAs, TaAs and ScAs, but on r²SCAN's bands not in Fe₂VAl.", "Doping only moves the Fermi level in the static crystal's bands, which is crude at 10²¹ per cm³. Phonon drag and polarons are left out, and whether the crystal can be so doped or so heated isn't calculated."], "caution": "Some of these results are doubtful; see the notes after them.", "structure": {"cell": {"a": 7.36, "b": 4.033, "c": 9.816}, "sites": [["Th", "4c", 0.2032, 0.25, 0.1522], ["As", "4c", 0.0975, 0.25, 0.4577], ["As", "4c", 0.1022, 0.25, 0.8387]], "relaxed_in": "r²SCAN", "starting_structure": "a calculated one from the Open Quantum Materials Database"}, "values": {"net_doping_per_cm3": [1e+18, 1e+19, 1e+20, 1e+21], "seebeck_coefficient_microvolt_per_K": {"300 K": [19, 22, 42, 27], "600 K": [27, 30, 58, 51], "900 K": [26, 28, 52, 70]}, "seebeck_coefficient_with_scattering_by_density_of_states_microvolt_per_K": {"300 K": [11, 12, 12, 26], "600 K": [9, 10, 16, 36], "900 K": [13, 14, 20, 35]}, "seebeck_coefficient_by_axis_microvolt_per_K": {"a": {"300 K": [4, 6, 23, 17], "600 K": [-7, -5, 17, 37], "900 K": [-15, -13, 4, 54]}, "b": {"300 K": [40, 42, 55, 29], "600 K": [57, 60, 83, 54], "900 K": [49, 52, 75, 75]}, "c": {"300 K": [17, 21, 55, 32], "600 K": [46, 51, 89, 60], "900 K": [62, 65, 90, 78]}}, "conductivity_over_relaxation_time_1e18_per_ohm_m_s": {"300 K": [11, 11, 14, 52], "600 K": [15, 15, 16, 50], "900 K": [19, 19, 21, 49]}, "conductivity_over_relaxation_time_by_axis_1e18_per_ohm_m_s": {"a": {"300 K": [16, 16, 17, 38], "600 K": [19, 19, 20, 37], "900 K": [23, 23, 23, 37]}, "b": {"300 K": [13, 13, 17, 74], "600 K": [17, 17, 20, 71], "900 K": [23, 23, 25, 68]}, "c": {"300 K": [5.5, 5.6, 6.9, 45], "600 K": [8.1, 8.2, 9.5, 43], "900 K": [12, 12, 13, 40]}}, "undoped_seebeck_coefficient_microvolt_per_K": {"300 K": 19, "600 K": 26, "900 K": 26}, "undoped_seebeck_coefficient_with_scattering_by_density_of_states_microvolt_per_K": {"300 K": 11, "600 K": 9, "900 K": 13}, "undoped_seebeck_coefficient_by_axis_microvolt_per_K": {"a": {"300 K": 3, "600 K": -8, "900 K": -15}, "b": {"300 K": 40, "600 K": 57, "900 K": 49}, "c": {"300 K": 17, "600 K": 46, "900 K": 62}}, "undoped_conductivity_over_relaxation_time_1e18_per_ohm_m_s": {"300 K": 11, "600 K": 15, "900 K": 19}, "undoped_conductivity_over_relaxation_time_by_axis_1e18_per_ohm_m_s": {"a": {"300 K": 16, "600 K": 19, "900 K": 23}, "b": {"300 K": 12, "600 K": 16, "900 K": 23}, "c": {"300 K": 5.5, "600 K": 8.1, "900 K": 12}}, "undoped_carriers_of_each_sign_per_cm3": {"300 K": 7.3e+19, "600 K": 1.1e+20, "900 K": 1.7e+20}, "fermi_level_below_the_valence_band_top_eV": {"300 K": [0.13, 0.13, 0.17, 0.39], "600 K": [0.12, 0.13, 0.16, 0.38], "900 K": [0.12, 0.12, 0.15, 0.37]}, "conductivity_mass_in_electron_masses": {"300 K": [0.29, 0.29, 0.33, 0.54], "600 K": [0.35, 0.36, 0.38, 0.56], "900 K": [0.43, 0.43, 0.44, 0.59]}, "seebeck_mass_in_electron_masses": {"300 K": [0.54, 0.55, 0.65, 0.89], "600 K": [0.7, 0.71, 0.78, 0.89], "900 K": [0.81, 0.82, 0.84, 0.88]}, "highest_power_factor_over_relaxation_time_1e10_W_per_m_K2_s": {"300 K": 7.9, "600 K": 18, "900 K": 26}, "doping_at_that_power_factor_per_cm3": {"300 K": 5e+20, "600 K": 5e+20, "900 K": 7e+20}, "seebeck_coefficient_at_that_power_factor_microvolt_per_K": {"300 K": 51, "600 K": 75, "900 K": 81}, "overlap_of_these_bands_eV": 0.25}, "ground_state": {"method": "r²SCAN", "program": "dft", "energy_above_hull_meV_per_atom": 0, "magnetic_order": "none"}, "notes_on_the_results": {"notes": ["The undoped crystal's own electrons and holes change the coefficient by 10 μV/K or more up to 10²⁰ per cm³ at 300 K, up to 10²⁰ at 600 K and up to 10²⁰ at 900 K, and the second set's often at heavier doping and lower temperature too. Those values hang on the overlap, and on giving electrons and holes the same relaxation time. r²SCAN can close a real gap. HSE06 gives these bands no gap.", "The bands have an overlap of 0.25 eV, against an overlap of 0.23 eV without spin–orbit coupling. A narrow gap or an overlap can change much with the method, and these results with it. r²SCAN puts empty f bands too low and filled ones too high, so these results would be unreliable if the narrow f bands of Th lay near a band edge, which this calculation doesn't tell.", "Within 0.3 eV of their top, the valence bands have maxima at a point near k = (0.33, 0, 0) (2 valleys) and at a point near k = (0, 0.25, 0) (2 valleys, 0.28 eV lower). Here k is in the reciprocal axes of the conventional cell. Valleys with a barrier of under 15 meV between them count as one. Where two bands cross, the interpolation can make the crossing look like a valley.", "The sums count the calculated bands' states within 1.2 eV of the band edges, with BoltzTraP2's limit on the Fermi function's argument (fd._FD_XMAX) set to 60. For the second set, our script finds the mean squared velocity at each energy in bins of 0.005 meV, on up to eight randomly shifted k-meshes.", "BoltzTraP2 interpolated the bands from 1,281 k-points that symmetry leaves distinct, and misses further points near the edges by about 2 meV. The crystal's lattice planes lie up to 9.8 Å apart, so each k-point near a band edge was put on a line of 12 across the zone, at right angles to those planes. As a check, the sums were repeated with lines of half as many, and with a Fourier series that is smoother from one line to the next, and on a coarser mesh of the interpolated bands, each time with other random shifts. That changes the given tables of Seebeck coefficients and conductivities by 4% or less, with a coefficient's size taken as at least 86 μV/K and at most 500.", "If the real crystal has a gap, even HSE06 may leave it too narrow or closed, since the structure was relaxed without one, which can move the bonds that set it.", "The undoped values hang on the overlap, and the coefficient above all on the assumption that electrons and holes have the same relaxation time.", "The highest power factor is sought among the dopings of 10¹⁷ to 10²¹ per cm³ that give the coefficient the carriers' own sign, and leave the Fermi level within 0.5 eV of the overlap. At 300, 600 and 900 K its coefficient is under 100 μV/K in size, so the carriers' own conduction of heat would leave a poor thermoelectric."]}, "run_times": {"this_property": ["r²SCAN+SOC single point with band energies, 6 runs (12 atoms, 168 k-points): from 34 s (bands at 36 k-points) to 88 s (bands at 125 k-points) on 16 vCPUs (AMD EPYC), summing to 6.5 min.", "r²SCAN+SOC single point with band energies, 3 runs (12 atoms, 168 k-points, bands at 218 k-points): 3.3 to 7.7 min each on 16 vCPUs (Intel Xeon), summing to 16 min.", "BoltzTraP2, band interpolation and Boltzmann transport, 4 runs (12 atoms, 12 bands): from 27 s to 46 s (both of those: 1,281 irreducible k-points) on 4 vCPUs (AMD EPYC), summing to 2.5 min.", "BoltzTraP2, band interpolation and search for valleys (12 atoms, 12 bands, 633 irreducible k-points): 12 s on 4 vCPUs (AMD EPYC).", "Together these used 6.1 vCPU-hours."]}}